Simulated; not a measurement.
{"formula": "MgHgCd2Se4", "space_group": "I-42m", "property": "point defect", "of": {"defect": "Li on Cd's site"}, "method": {"name": "r²SCAN+rVV10 supercell at one k-point, searched from several starting structures in PBEsol, corrected for its size, and set against HSE06's band edges", "program": "VASP 6.6.1, with our DFT code for the band edges and the permittivity, and pydefect 0.10.1 for the correction", "known_error": "Twenty-four acceptors' levels were 0.26 eV from measured ones on average, and mostly too deep, and localised holes were up to 0.8 eV too deep; formation energies were 0.5 eV off for Schottky and Frenkel pairs, nearly all in halides, and a like calculation of neutral oxygen vacancies was 0.8 eV off."}, "notes": ["Charges from +1 to −1 were calculated, in a supercell of 48 atoms whose images lie 11.3 Å apart. There, at one k-point, VASP relaxed eight defect structures with PBEsol, and then, with r²SCAN+rVV10, the best at each charge that the defect held. A relaxation stops, often at its first step in the second functional, once it is predicted to gain under 4 meV more in the first or 8 meV in the second, and that gain is counted. One that runs out of steps may have up to 50 meV left. The size correction (after Kumagai and Oba) uses a static permittivity of 10.7 to 11.7 by axis.", "The remaining notes are on the crystal's structure and ground state.", "Without spin–orbit coupling, a narrow gap in r²SCAN+rVV10 of a compound of Sb, Te, Hg or Tl can be too wide as well as too narrow.", "With spin–orbit coupling a gap in r²SCAN+rVV10 is usually too narrow, so it needn't be nearer the real one than the gap without."], "caution": "Some of these results are doubtful; see the notes after them.", "values": {"host_band_gap_eV": 1.61, "stable_charges": [1, 0, -1], "transition_levels": [{"charges": "+1/0", "above_valence_band_eV": null, "below_conduction_band_eV": null}, {"charges": "0/-1", "above_valence_band_eV": 0.19, "below_conduction_band_eV": 1.42}], "formation_energy_with_fermi_level_at_valence_band_top_eV": {"+1": 1.03, "0": 1.05, "-1": 1.24}, "formation_energy_with_fermi_level_in_mid_gap_eV": 0.44, "growth_for_these_energies": {"favours_the_defect": "most", "chemical_potentials_from_elements_at_0_K_eV": {"Li": -2.1, "Cd": -1.39}, "in_equilibrium_with": ["the phases into which the crystal would decompose, in its place", "solid HgSe from the Materials Project", "solid Li₂Se from the Materials Project", "solid MgSe₂ from the Materials Project"]}, "unpaired_electrons": {"+1": 0, "0": 1, "-1": 0}}, "structure": {"cell": {"a": 6.058, "c": 12.169}, "sites": [["Mg", "2a", 0, 0, 0], ["Hg", "2b", 0, 0, 0.5], ["Cd", "4d", 0, 0.5, 0.25], ["Se", "8i", 0.2423, 0.2423, 0.1232]], "relaxed_in": "r²SCAN+rVV10", "starting_structure": "a calculated one from the Alexandria database"}, "ground_state": {"method": "r²SCAN+rVV10", "program": "our DFT code", "energy_above_hull_meV_per_atom": 18, "magnetic_order": "none"}, "notes_on_the_results": {"notes": ["Aligned by the mean electrostatic potential, HSE06's valence-band top lies 0.28 eV below r²SCAN+rVV10's, and its conduction-band bottom 0.22 eV above r²SCAN+rVV10's, whose gap is 1.10 eV with the supercell's settings. These values leave out spin–orbit coupling, which narrows the ground state's gap by 0.10 eV. Unless it is said below, a deep level stays put while those edges move, so its depth changes by that edge's shift.", "The level (+1/0) isn't settled, since if the localised hole comes out too deep, it comes out too near the valence band. The crossing (+1/−1) doesn't depend on that, and lies 0.10 eV above the valence-band top. At the level (0/−1) the hole is localised on a single Se (one with 1 Cd, 1 Hg, 1 Li and 1 Mg neighbours). Its energy is taken from the orbital that it empties, in the distorted cell with that orbital filled, since r²SCAN would spread it out, and moves with the valence-band top from r²SCAN to HSE06. In our tests holes that spread this far over their neighbours came out 0.2 to 0.3 eV too deep in a cell of the usual size.", "At a charge of −1, it has 4 Se at 2.53 Å, where Cd had 4 Se at 2.64 Å. At a charge of +1, it has 4 Se at 2.42 to 2.56 Å, where Cd had 4 Se at 2.64 Å, and lies 0.5 Å off the site, and 2 Se atoms have moved 0.9 to 1.0 Å off their sites. At a charge of 0 the defect has the localised hole. 47% of its orbital is on one Se, with 15% in all on two more Se nearby. The first Se's bond to Mg, of 2.53 Å, lengthens by 0.06 Å, its bond to Li, of 2.53 Å, lengthens by 0.36 Å, its bond to Hg, of 2.62 Å, lengthens by 0.06 Å, and its bond to Cd, of 2.62 Å, lengthens by 0.07 Å. The Se moves 0.29 Å relative to those neighbours.", "These energies put the crystal 18 meV per atom above its competing phases, which is within the functional's error, so the chemical potentials are those at which those phases coexist.", "The following capture's numbers are only for information, and aren't settled, since the carrier is loosely trapped, and in GaN such a one's emission came out 0.8 eV too low. At a charge of 0 the defect can capture an electron from the conduction-band bottom, which frees 1.42 eV. The atoms then move, by 4.7 amu^½ Å in mass-weighted distance, and give 0.37 eV to phonons, so the emission peaks at 1.05 eV. Of that relaxation, 0.09 eV is the correction for the cell's size, mostly for the ions' polarisation beyond it. The motion and its forces are only those within the cell. By the forces that set off that motion, the phonons' mean energy is 23 meV, and so the Huang–Rhys factor is 16. That makes the band 0.22 eV wide at half its height in the cold, and 0.34 eV at 300 K. The two states' parabolas cross 0.75 eV up, which is the classical barrier to capture without light. Any error in HSE06's gap passes into these energies.", "These numbers aren't settled, and are only for information. Counted from the valence-band top, the runs put the level (+1/0) at 0.02 eV.", "With the Fermi level less than 0.36 eV below the conduction-band bottom its energy is below zero, so it would form until it had pushed the Fermi level back.", "At a charge of 0 the hole is no deeper than so loose a carrier can come out too deep, so it may not be localised at all. The charge 0 is stable by only 0.08 eV, which is within this method's error, so it may not be stable at all. This Li has no valence electron left to give once the defect's charge is −1, so at +1 the further holes are on the host's atoms, some of which may have formed a new bond. Only the nearest neighbours are listed, so longer bonds may be left out."]}, "run_times": {"this_property": ["Our DFT code, r²SCAN single point, 2 runs (8 atoms): 10 s (75 k-points) and 16 s (200 k-points) on 4 vCPUs (Intel Xeon).", "Our DFT code, r²SCAN single point with band energies, 3 runs (8 atoms, 75 k-points): from 11 s (bands at 3 k-points) to 28 s (bands at 49 k-points) on 4 vCPUs (Intel Xeon), summing to 54 s.", "Our DFT code, HSE06 single point (8 atoms, 75 k-points): 32 s on 16 vCPUs (Intel Xeon).", "Our DFT code, r²SCAN DFPT Γ-point phonons, permittivity and Born charges with their ground state (8 atoms, 5×5×5 k-mesh, 10×10×10 k-mesh for the field's response in a reduced basis): 21 min on 16 vCPUs (Intel Xeon).", "pydefect, finite-size charge corrections, 13 runs: 2 to 4 s each on 4 vCPUs (AMD EPYC), summing to 34 s.", "Its runs, timed or not, include those on the perfect crystal, and any on an element, but not those behind its hull of competing phases."]}}